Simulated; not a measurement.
{"formula": "Ce2AsBr2", "space_group": "P-3m1", "property": "magnetic ground state among collinear orders", "method": {"name": "r²SCAN+rVV10", "program": "dft", "known_error": "On compounds of Ce, Yb and the actinides in our tests, it told rightly whether a magnet has a net moment or is an antiferromagnet in 29 of 41, and gave moments to 30 of 43 that have no magnetic order. Its competing phases and elements may have used any of our builds. Put on one zero, their energies agreed within 0.13 meV per atom in nine of ten, but about one magnetic run in fifty ended in another state."}, "notes": ["The moments are spins alone, and a site's is that within a sphere whose radius is about 0.4 of its atom's shortest bond.", "r²SCAN leaves the 4f electron of trivalent Ce at the Fermi level, which can make an insulator a metal. A partly filled 4f shell has several states in r²SCAN, and a calculation can end in one that is up to 0.1 eV per atom above the lowest.", "Without a U, r²SCAN+rVV10 can turn an insulating oxide or halide with moments into a metal.", "r²SCAN+rVV10 can give a metal moments that are too large, or that the real one lacks, and can choose the wrong order.", "The moment on Ce is the spin alone, without the orbital moment, which opposes the spin and is usually larger."], "caution": "Some of these results are doubtful; see the notes after them.", "structure": {"cell": {"a": 4.261, "c": 9.984}, "sites": [["Ce", "2d", "1/3", "2/3", 0.1669], ["As", "1a", 0, 0, 0], ["Br", "2d", "1/3", "2/3", 0.6519]], "relaxed_in": "r²SCAN+rVV10", "starting_structure": "a calculated one from the Open Quantum Materials Database"}, "values": {"magnetic_order": "antiferromagnetic", "kind_of_order_is_decided_in_this_method": true, "net_moment_μB_per_formula_unit": 0.0, "site_moments_μB": {"Ce": [1.05, -1.05]}, "list_of_orders": [{"order": "spins opposed in 1/3 of the Ce–Ce pairs at 4.15 Å, 2/3 at 5.94 Å and 2/3 at 7.12 Å", "energy_meV_per_magnetic_atom": -1.5}, {"order": "the ground state's order (spins opposed in 2/3 of the Ce–Ce pairs at 4.15 Å, none at 5.94 Å and 2/3 at 7.12 Å)", "energy_meV_per_magnetic_atom": -1.4}, {"order": "spins opposed in 2/3 of the Ce–Ce pairs at 4.15 Å, 1/3 at 5.94 Å and 1/3 at 7.12 Å", "energy_meV_per_magnetic_atom": -0.9}, {"order": "spins opposed in 2/3 of the Ce–Ce pairs at 4.15 Å, none at 5.94 Å and 1/3 at 7.12 Å", "energy_meV_per_magnetic_atom": -0.8}, {"order": "parallel spins", "energy_meV_per_magnetic_atom": 0}, {"order": "spins opposed in all of the Ce–Ce pairs at 4.15 Å, all at 5.94 Å and all at 7.12 Å", "energy_meV_per_magnetic_atom": 87}]}, "ground_state": {"method": "r²SCAN+rVV10", "program": "dft", "energy_above_hull_meV_per_atom": 0}, "notes_on_the_results": {"notes": ["By their coarse meshes of k-points, the list's energies can be several meV off.", "Spins are opposed in 2/3 of the Ce–Ce pairs at 4.14 Å and in 2/3 at 4.26 Å. The spins form alternating (012) layers, 3.0 Å apart.", "This is the lowest state found from 11 collinear starts. The list's distances and energies, per Ce, are from rougher runs with fewer k-points, on the structure relaxed from parallel spins. With the two compared states relaxed and with the full k-points, this state lies 4.6 meV per Ce below parallel spins. The order that is lowest in the list ends 3.3 meV per Ce above this one. The list leaves out further states, from 0.0 up."]}}